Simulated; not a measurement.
{"series": "Sn on Y's site in different crystals", "what_changes": "the host, in order of its band gap", "about": "These values are gathered from the members' own records, and the series may have further members that aren't given here. A pair of members is compared in the methods that have both. The methods disagree on it if two put it in opposite orders, each by more than any stated margin, and it's otherwise too close to tell if one is within that margin. Signs are counted likewise. A percentage is null where the mean size is within the margin. Agreement between methods doesn't show that they're right.", "quantities": [{"quantity": "the acceptor level, at which it turns negative, in eV above the valence-band top", "methods_and_checks": ["Each member is one guest atom in a supercell at one k-point, corrected for the cell's size, and usually by a larger cell in r²SCAN, which in narrow gaps has four. With VASP its structures were searched for in PBEsol and relaxed in r²SCAN, with rVV10 where that is named. The hybrids HSE06 and DD-RSH-CAM, in our DFT code, start mainly from those and from each other's, and r²SCAN's levels are set against HSE06's band edges, so the three aren't independent. Spin–orbit coupling is left out. Where an element has several sites, members may be on different ones. A value that isn't settled is left out, and the members' own records have further doubts. On 104 measured levels r²SCAN was 14% of the gap off on average, which passed our mark. It missed on 3d metals on a site and in Ge. On 105 measured levels HSE06 was 13% of the gap off on average, which passed our mark. It missed on 3d metals on a site, on interstitials and in Ge. On 98 measured levels DD-RSH-CAM was 16% of the gap off on average, which passed our mark. It missed on 3d metals on a site, on interstitials, in Ge, on single acceptors, on interstitial hydrogen and on 3d metals. The tests of the method as it's run here weren't blind: the calculation, and our rules for which values count, were refined after results on those cases had been seen, though nothing was fitted to them. In earlier blind tests against measurement, all three passed our mark on hydrogen and missed it on single donors, and r²SCAN passed it on 3d metals and missed it on single acceptors. A level in the gap is never negative, so the tally of signs says nothing here."], "members": [{"member": "YAl3N4 (Cm)", "note": "None is counted, though there may be one, in each method."}, {"member": "Y2O3 (Ia-3)", "note": "It is (+1/−1) in each method.", "r²SCAN": 4.01, "HSE06": 4.0, "DD-RSH-CAM": 5.17}, {"member": "Y3Al5O12 (Ia-3d)", "note": "It is (+1/−1) in each method.", "r²SCAN": 3.98, "HSE06": 3.9, "DD-RSH-CAM": 5.13}, {"member": "YOF (R-3m)", "note": "It is (+1/−1) in each method.", "r²SCAN": 3.66, "HSE06": 3.67, "DD-RSH-CAM": 4.98}, {"member": "YF3 (Pnma)", "note": "It is (+1/−1) in each method.", "r²SCAN": 4.97, "HSE06": 4.92, "DD-RSH-CAM": 7.39}], "agreement": {"margin": 0.05, "all methods": {"on_each_member's_sign": {"agree": 4, "disagree": 0}, "on_each_pair's_order": {"agree": 5, "disagree": 0, "too_close_to_tell": 1}}, "HSE06 against r²SCAN": {"on_each_member's_sign": {"agree": 4, "disagree": 0}, "on_each_pair's_order": {"agree": 5, "disagree": 0, "too_close_to_tell": 1}, "mean_difference": -0.0325, "mean_absolute_difference_as_percent_of_the_mean_size": 0.9, "mean_absolute_difference_in_changes_between_members_as_percent_of_their_mean_size": 7.8}, "DD-RSH-CAM against r²SCAN": {"on_each_member's_sign": {"agree": 4, "disagree": 0}, "on_each_pair's_order": {"agree": 5, "disagree": 0, "too_close_to_tell": 1}, "mean_difference": 1.51, "mean_absolute_difference_as_percent_of_the_mean_size": 36.4, "mean_absolute_difference_in_changes_between_members_as_percent_of_their_mean_size": 100.3}}}, {"quantity": "formation energy from the elements at 0 K, with the Fermi level in mid-gap, in eV", "methods_and_checks": ["The guest comes from its element at 0 K, and any atom that it replaces returns to its own, so no compound limits their chemical potentials. The Fermi level is in the middle of HSE06's gap, and each method has its own lowest charge there. The elements have r²SCAN's structures and magnetic orders in each method, but for weak moments and moves worth under 0.05 eV, and any change that r²SCAN found in a larger supercell is added in each. Unless it's noted otherwise, the r²SCAN and rev-vdW-DF2 values are VASP's, shifted by our DFT code's difference from it on single points in r²SCAN. The HSE06 value comes from the same code and supercells as its levels, with no dispersion forces. The rev-vdW-DF2 value comes from single points in VASP on r²SCAN's structures and spins, at each charge within 0.5 eV of the lowest in r²SCAN. HSE06's and rev-vdW-DF2's formation energies haven't been checked against measurements."], "members": [{"member": "YAl3N4 (Cm)", "note": "HSE06's value rests on elemental Y, and a hybrid is poorly suited to a metal with partly filled d bands.", "r²SCAN": 2.1, "HSE06": 2.17, "rev-vdW-DF2": 2.11}, {"member": "Y2O3 (Ia-3)", "note": "HSE06's value rests on elemental Y, and a hybrid is poorly suited to a metal with partly filled d bands.", "r²SCAN": 5.34, "HSE06": 5.45, "rev-vdW-DF2": 5.34}, {"member": "Y3Al5O12 (Ia-3d)", "note": "HSE06's value rests on elemental Y, and a hybrid is poorly suited to a metal with partly filled d bands.", "r²SCAN": 6.7, "HSE06": 6.92, "rev-vdW-DF2": 6.44}, {"member": "YOF (R-3m)", "note": "HSE06's value rests on elemental Y, and a hybrid is poorly suited to a metal with partly filled d bands.", "r²SCAN": 6.91, "HSE06": 6.93, "rev-vdW-DF2": 6.86}, {"member": "YF3 (Pnma)", "note": "HSE06's value rests on elemental Y, and a hybrid is poorly suited to a metal with partly filled d bands.", "r²SCAN": 8.51, "HSE06": 8.49, "rev-vdW-DF2": 7.74}], "agreement": {"margin": 0.1, "all methods": {"on_each_member's_sign": {"agree": 5, "disagree": 0}, "on_each_pair's_order": {"agree": 9, "disagree": 0, "too_close_to_tell": 1}}, "HSE06 against r²SCAN": {"on_each_member's_sign": {"agree": 5, "disagree": 0}, "on_each_pair's_order": {"agree": 9, "disagree": 0, "too_close_to_tell": 1}, "mean_difference": 0.08, "mean_absolute_difference_as_percent_of_the_mean_size": 1.5, "mean_absolute_difference_in_changes_between_members_as_percent_of_their_mean_size": 4.0}, "rev-vdW-DF2 against r²SCAN": {"on_each_member's_sign": {"agree": 5, "disagree": 0}, "on_each_pair's_order": {"agree": 10, "disagree": 0}, "mean_difference": -0.214, "mean_absolute_difference_as_percent_of_the_mean_size": 3.7, "mean_absolute_difference_in_changes_between_members_as_percent_of_their_mean_size": 12.6}}}, {"quantity": "the donor level, at which it stops being positive, in eV below the conduction-band bottom", "methods_and_checks": ["Each member is one guest atom in a supercell at one k-point, corrected for the cell's size, and usually by a larger cell in r²SCAN, which in narrow gaps has four. With VASP its structures were searched for in PBEsol and relaxed in r²SCAN, with rVV10 where that is named. The hybrids HSE06 and DD-RSH-CAM, in our DFT code, start mainly from those and from each other's, and r²SCAN's levels are set against HSE06's band edges, so the three aren't independent. Spin–orbit coupling is left out. Where an element has several sites, members may be on different ones. A value that isn't settled is left out, and the members' own records have further doubts. On 104 measured levels r²SCAN was 14% of the gap off on average, which passed our mark. It missed on 3d metals on a site and in Ge. On 105 measured levels HSE06 was 13% of the gap off on average, which passed our mark. It missed on 3d metals on a site, on interstitials and in Ge. On 98 measured levels DD-RSH-CAM was 16% of the gap off on average, which passed our mark. It missed on 3d metals on a site, on interstitials, in Ge, on single acceptors, on interstitial hydrogen and on 3d metals. The tests of the method as it's run here weren't blind: the calculation, and our rules for which values count, were refined after results on those cases had been seen, though nothing was fitted to them. In earlier blind tests against measurement, all three passed our mark on hydrogen and missed it on single donors, and r²SCAN passed it on 3d metals and missed it on single acceptors. A level in the gap is never negative, so the tally of signs says nothing here."], "members": [{"member": "Y2O3 (Ia-3)", "note": "It is (+1/−1) in each method.", "r²SCAN": 1.64, "HSE06": 1.65, "DD-RSH-CAM": 1.91}, {"member": "Y3Al5O12 (Ia-3d)", "note": "It is (+1/−1) in each method.", "r²SCAN": 2.27, "HSE06": 2.39, "DD-RSH-CAM": 2.95}, {"member": "YOF (R-3m)", "note": "It is (+1/−1) in each method.", "r²SCAN": 2.98, "HSE06": 2.97, "DD-RSH-CAM": 3.54}, {"member": "YF3 (Pnma)", "note": "It is (+1/−1) in each method.", "r²SCAN": 5.29, "HSE06": 5.3, "DD-RSH-CAM": 6.13}], "agreement": {"margin": 0.05, "all methods": {"on_each_member's_sign": {"agree": 4, "disagree": 0}, "on_each_pair's_order": {"agree": 6, "disagree": 0}}, "HSE06 against r²SCAN": {"on_each_member's_sign": {"agree": 4, "disagree": 0}, "on_each_pair's_order": {"agree": 6, "disagree": 0}, "mean_difference": 0.0325, "mean_absolute_difference_as_percent_of_the_mean_size": 1.2, "mean_absolute_difference_in_changes_between_members_as_percent_of_their_mean_size": 3.3}, "DD-RSH-CAM against r²SCAN": {"on_each_member's_sign": {"agree": 4, "disagree": 0}, "on_each_pair's_order": {"agree": 6, "disagree": 0}, "mean_difference": 0.588, "mean_absolute_difference_as_percent_of_the_mean_size": 19.3, "mean_absolute_difference_in_changes_between_members_as_percent_of_their_mean_size": 15.7}}}]}